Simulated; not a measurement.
{"material": "amorphous Sb₃₃Ge₁₀Se₅₇", "family": "selector and phase-change alloys", "design": {"base": "Se", "second": "Ge", "second_percent": 10, "third": "Sb", "third_percent": 33, "fourth": null, "fourth_percent": 0}, "nominal_atomic_percent": {"Ge": 10.0, "Sb": 33.0, "Se": 57.0}, "method": "One cell of this glass, which learned potentials quenched from the melt and DFT then relaxed. One cell's values scatter about the glass's. The melts were cooled under a load, which was chosen to bring six trial glasses near their measured densities. So fast a quench leaves more disorder than a real glass has, and the composition may really crystallise or unmix. VASP then calculated the cells in r²SCAN+rVV10 at one k-point, without spin. A cell counts as relaxed if no force is over 0.15 eV/Å. A learned potential proposes how the ions follow a strain or a field, and directions in which it slides are pinned. That can leave one cell's modulus a fifth too high. The moduli are Voigt's averages, an upper bound. Neighbours are counted within 0.4 Å of the sum of their covalent radii but not across four-membered rings, and their means are over the atoms. The mean bond length averages each kind of bond's median. The formation energy is from the elements' crystals and molecules, whose runs had their own cutoff and k-meshes, with no correction. The electrons' responses are plain r²SCAN's. The spectrum is of independent electrons on a finer mesh, with the empty bands raised by HSE06's shift. Tauc's line is fitted where α is 100,000 to 400,000 per cm. The index is at 1550 nm, from that spectrum alone. The index leaves out the defects' absorption, below the Tauc gap or under 0.25 eV in r²SCAN. A nearly gapless cell's index can be a fifth from the others'.", "check_against_measurements": {"summary": "Against measurements on chalcogenide films and glasses, this method's mean error, and its root-mean-square error in a change, were: density 3% low and 4% (32 cases, and 1 with no value); Young's modulus 14% low and 20% (32 cases); index 7% high and 11% (18 cases); dielectric constant κ 4% high and 24% (8 cases, and 2 with no value); Tauc gap 22% low and 29% (27 cases). Over amorphous materials of all sorts, they were 1% high and 2% for 50 bond lengths, and 1% high and 13% for 53 coordination numbers. Between like materials the Tauc gap did no better than predicting no change. There were too few cases to judge dielectric constant κ. No formation energy or thermal conductivity was compared.", "properties": {"density": {"bar": "met", "least_change_taken_as_resolved": "10%"}, "Young's modulus": {"bar": "missed, with an error in a change of 20%, against a bar of 13% and 44% for predicting no change", "least_change_taken_as_resolved": "22%"}, "refractive index": {"bar": "missed, with an error in a change of 11%, against a bar of 3.5% and 22% for predicting no change", "least_change_taken_as_resolved": "13%"}, "mean bond length": {"bar": "missed, with an error in a change of 2.7% among films, against a bar of 2% and 22% for predicting no change", "least_change_taken_as_resolved": "4%"}, "mean coordination number": {"bar": "missed, with an error in a change of 13% (15% among films), against a bar of 10% and 69% for predicting no change", "least_change_taken_as_resolved": "17%"}}, "failed": {"Tauc gap, between like materials": "an error in a change of 29%, against a bar of 9% and 24% for predicting no change"}}, "atoms_in_the_cell": {"Ge": 10, "Sb": 32, "Se": 56}, "density_g_per_cm3": 5.1, "youngs_modulus_gpa": 18.143, "mean_coordination": 2.592, "mean_bond_length_angstrom": 2.627, "formation_energy_ev_per_atom": -0.179, "static_dielectric_constant": 24.998, "refractive_index": 3.357, "tauc_gap_ev": 1.271, "bulk_modulus_gpa": 15.831, "shear_modulus_gpa": 6.93, "electronic_dielectric_constant": 10.742, "hse06_gap_between_levels_at_gamma_ev": 1.162, "failures": [], "structure_from_the_learned_potential": {"cubic_cell_side_angstrom": 14.196, "positions_angstrom": {"Ge": [[8.345, 7.092, 7.075], [7.997, 13.056, 8.21], [13.794, 9.883, 5.042], [12.462, 13.878, 11.364], [0.042, 10.563, 11.644], [13.203, 4.43, 7.718], [8.514, 2.789, 12.575], [12.148, 12.556, 3.677], [3.427, 3.443, 4.477], [11.564, 10.431, 10.415]], "Sb": [[4.652, 4.744, 1.134], [11.639, 8.861, 13.996], [10.596, 4.241, 4.912], [3.566, 10.622, 9.631], [5.733, 11.055, 3.921], [5.004, 3.305, 11.35], [2.907, 13.835, 5.007], [2.266, 7.657, 7.0], [0.933, 12.661, 0.437], [7.985, 6.052, 0.353], [13.98, 8.254, 8.389], [1.211, 2.685, 0.356], [3.842, 7.021, 11.361], [9.004, 7.639, 11.045], [13.847, 1.77, 4.896], [6.074, 4.342, 7.813], [1.88, 14.168, 11.254], [6.804, 5.646, 4.124], [8.697, 12.44, 11.569], [1.031, 6.376, 14.094], [9.451, 2.612, 1.606], [10.906, 10.848, 6.976], [5.317, 10.386, 0.349], [11.882, 6.125, 0.815], [3.587, 13.743, 1.283], [9.804, 14.083, 0.941], [10.616, 2.586, 9.197], [0.09, 5.669, 4.202], [12.965, 4.782, 11.124], [2.241, 1.677, 8.124], [8.511, 13.677, 4.835], [11.217, 9.104, 4.627]], "Se": [[1.754, 1.226, 3.273], [12.125, 0.196, 2.197], [6.472, 12.654, 9.904], [10.044, 13.332, 9.476], [3.507, 1.712, 13.969], [0.052, 13.036, 9.805], [11.49, 13.254, 5.835], [13.883, 0.428, 13.371], [11.436, 2.388, 6.617], [5.341, 12.853, 13.727], [0.948, 3.584, 6.251], [10.739, 10.903, 2.792], [11.369, 11.767, 12.514], [5.361, 3.04, 2.961], [6.592, 6.764, 8.664], [12.517, 6.31, 6.06], [9.623, 4.929, 12.778], [5.971, 5.64, 12.011], [13.851, 10.725, 7.268], [5.315, 6.942, 2.438], [0.983, 13.952, 6.751], [1.593, 4.19, 12.441], [6.051, 13.628, 3.733], [10.915, 5.141, 9.444], [2.132, 4.852, 1.939], [10.18, 8.116, 8.042], [12.955, 3.616, 3.08], [1.521, 8.99, 10.323], [8.8, 4.755, 6.808], [9.746, 6.449, 2.291], [4.759, 5.435, 5.792], [11.645, 8.008, 11.491], [13.089, 2.336, 10.101], [10.232, 1.12, 12.763], [7.824, 0.847, 6.946], [8.275, 8.405, 13.488], [7.397, 2.507, 10.475], [4.193, 1.634, 6.249], [8.714, 2.366, 4.032], [1.52, 8.468, 4.644], [8.923, 10.16, 10.218], [0.201, 11.777, 3.7], [7.631, 8.021, 5.038], [3.242, 7.663, 13.834], [13.44, 7.442, 2.439], [2.164, 11.718, 12.484], [3.686, 9.831, 7.19], [3.819, 4.206, 9.198], [7.121, 2.466, 0.255], [3.796, 0.029, 9.467], [5.25, 9.178, 11.027], [0.017, 9.223, 13.817], [7.339, 10.369, 2.006], [3.617, 10.751, 2.333], [8.115, 11.397, 6.47], [0.582, 5.628, 9.484]]}}, "structure_relaxed_by_dft": {"cubic_cell_side_angstrom": 14.334, "positions_angstrom": {"Ge": [[8.339, 6.688, 7.274], [7.946, 13.339, 8.353], [13.859, 9.827, 5.086], [12.497, 14.101, 11.838], [0.201, 10.701, 11.749], [13.479, 4.187, 7.824], [9.286, 3.053, 12.331], [11.961, 12.389, 3.619], [3.407, 2.918, 4.297], [11.513, 10.813, 10.392]], "Sb": [[4.766, 4.531, 1.106], [11.384, 9.003, 14.038], [10.604, 4.29, 5.048], [3.737, 10.781, 9.792], [5.45, 10.899, 3.662], [5.562, 3.139, 11.556], [2.433, 13.633, 4.918], [2.578, 8.032, 7.003], [1.229, 12.901, 0.491], [8.103, 6.19, 0.128], [0.073, 7.943, 8.534], [1.076, 3.449, 0.671], [4.063, 7.089, 11.356], [8.977, 7.95, 11.012], [13.694, 1.797, 4.785], [5.938, 3.958, 7.807], [1.762, 14.332, 11.303], [6.752, 5.27, 4.287], [8.656, 12.672, 11.659], [1.746, 7.561, 0.561], [9.829, 2.605, 1.558], [11.117, 10.847, 7.07], [5.593, 11.08, 14.282], [11.933, 6.255, 0.644], [3.714, 0.117, 1.077], [9.34, 14.138, 1.25], [11.48, 2.406, 10.6], [14.327, 5.708, 4.231], [13.47, 5.581, 11.27], [2.082, 1.436, 7.975], [8.171, 13.454, 4.931], [11.325, 8.897, 4.814]], "Se": [[1.581, 0.896, 3.026], [11.883, 14.145, 2.052], [6.435, 13.184, 10.136], [9.995, 13.665, 9.588], [3.143, 2.25, 13.906], [14.098, 13.318, 10.053], [11.345, 13.146, 5.779], [14.129, 0.394, 13.672], [11.743, 2.496, 6.583], [5.683, 13.642, 13.755], [1.108, 3.445, 5.851], [10.596, 10.563, 2.969], [11.447, 11.972, 12.618], [5.623, 2.754, 2.727], [6.39, 6.383, 8.625], [12.887, 6.305, 6.457], [9.918, 5.513, 12.634], [6.116, 5.645, 12.13], [13.811, 10.619, 7.334], [5.698, 6.697, 2.424], [0.513, 14.101, 6.666], [1.538, 5.463, 13.273], [5.67, 13.482, 3.911], [11.522, 4.867, 9.524], [2.455, 4.86, 2.445], [10.079, 7.852, 8.31], [12.865, 3.81, 3.073], [1.717, 9.095, 10.476], [8.89, 4.378, 7.103], [9.816, 6.244, 2.149], [4.491, 4.967, 5.763], [11.583, 8.393, 11.456], [13.623, 3.086, 11.941], [10.016, 0.667, 13.217], [7.816, 0.831, 6.843], [8.657, 8.812, 13.652], [7.825, 2.733, 10.375], [4.027, 0.985, 6.231], [8.968, 2.523, 3.971], [1.556, 8.527, 4.664], [8.962, 10.497, 10.124], [14.25, 11.686, 3.616], [7.724, 7.618, 5.193], [3.933, 8.274, 13.678], [13.31, 7.524, 2.51], [2.314, 11.976, 12.559], [3.317, 10.495, 7.24], [3.962, 3.723, 9.575], [7.695, 3.183, 0.033], [3.349, 13.848, 9.271], [5.605, 9.07, 10.557], [0.013, 9.286, 13.866], [7.31, 10.618, 1.895], [3.646, 11.002, 1.76], [7.901, 11.534, 6.743], [1.044, 5.576, 9.483]]}}, "run_times": ["melt and quench on a learned NEP in LAMMPS, and an anneal on PET-MAD-S 1.6, 6 runs (98 to 102 atoms): 670 to 1,754 s each on 4 vCPUs (AMD EPYC, Intel Xeon).", "r²SCAN+rVV10 relaxation in VASP, 6 runs (98 to 102 atoms): 1,264 to 2,294 s each on 16 vCPUs (AMD EPYC).", "r²SCAN response to a field in VASP, 4 runs (98 to 102 atoms): 1,720 to 3,910 s each on 16 vCPUs (AMD EPYC, Intel Xeon).", "r²SCAN+rVV10 force constants in VASP, 4 runs (98 to 102 atoms): 504 to 947 s each on 16 vCPUs (AMD EPYC, Intel Xeon).", "r²SCAN+rVV10 elastic constants in VASP, 6 runs (98 to 102 atoms): 693 to 1,684 s each on 16 vCPUs (AMD EPYC, Intel Xeon).", "HSE06 levels in VASP, 4 runs (98 to 102 atoms): 210 to 241 s each on 16 vCPUs (AMD EPYC, Intel Xeon).", "r²SCAN optical spectrum in VASP, 4 runs (98 to 102 atoms): 448 to 582 s each on 16 vCPUs (AMD EPYC, Intel Xeon)."]}